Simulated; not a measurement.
{"material": "amorphous Zr₇₉La₂₁ oxynitride with 11% N", "nominal_atomic_percent": {"La": 7.51, "N": 7.07, "O": 57.17, "Zr": 28.25}, "how_its_cells_were_made": "The learned potential PET-MAD-S 1.6 cooled 6 melts of about 99 atoms (starting temperature 3500 to 4200 K) at 77 to 280 K/ps, with its pressure corrected to DFT's, to 45% of their starting temperature, and then to 300 K in a few ps. VASP, in r²SCAN+rVV10 without spin, then relaxed each glass's atoms and volume at 0 K. Springs kept the hot anions from pairing. So fast a quench leaves more disorder than a real glass has, and the composition may really crystallise or unmix.", "cell": "Number 2 of 6. One cell's values scatter about the glass's.", "atoms_in_the_cell": {"La": 7, "N": 7, "O": 56, "Zr": 28}, "structure": {"method": "A learned potential's quench, last relaxed in r²SCAN+rVV10 by our DFT code.", "cubic_cell_side_angstrom": 11.006, "positions_angstrom": {"La": [[9.41, 10.36, 6.09], [5.81, 1.5, 0.88], [5.94, 9.45, 7.36], [2.09, 3.07, 0.74], [6.15, 7.87, 0.87], [9.65, 1.9, 1.9], [0.44, 6.33, 9.5]], "N": [[5.5, 4.64, 8.56], [9.63, 9.98, 0.0], [9.6, 4.73, 10.1], [6.37, 8.3, 3.63], [2.42, 7.34, 4.77], [9.5, 5.72, 5.01], [8.53, 3.46, 8.02]], "O": [[0.82, 9.36, 2.62], [8.85, 9.0, 2.9], [4.02, 2.89, 10.26], [3.33, 9.01, 0.62], [4.45, 6.79, 10.91], [4.87, 7.37, 6.33], [10.33, 9.24, 8.43], [5.97, 10.12, 1.49], [3.55, 1.09, 1.67], [6.91, 10.75, 5.02], [8.24, 1.68, 6.17], [3.06, 3.55, 3.05], [0.01, 1.97, 10.65], [1.59, 10.71, 8.42], [7.94, 10.33, 8.1], [2.53, 7.83, 8.84], [1.63, 5.82, 2.5], [7.23, 3.52, 4.69], [4.01, 7.0, 2.62], [10.56, 4.16, 1.66], [7.46, 5.46, 6.73], [6.57, 1.97, 9.71], [3.32, 9.81, 3.53], [4.28, 0.69, 5.37], [6.94, 5.44, 10.76], [0.85, 7.66, 0.39], [5.07, 5.3, 4.36], [9.09, 6.85, 8.45], [10.02, 3.22, 4.05], [5.46, 2.13, 3.42], [4.2, 10.53, 8.53], [0.78, 6.47, 7.17], [2.54, 5.2, 10.96], [6.65, 8.43, 9.45], [1.58, 10.75, 10.95], [2.23, 2.15, 5.43], [10.81, 8.48, 5.42], [1.3, 4.56, 4.87], [5.15, 3.99, 1.36], [7.71, 0.91, 2.12], [8.28, 8.21, 5.82], [0.96, 10.97, 5.71], [1.11, 4.14, 8.71], [9.81, 6.62, 2.46], [3.25, 5.25, 6.48], [5.13, 3.21, 6.34], [7.88, 3.57, 1.71], [10.87, 2.99, 6.59], [8.85, 7.41, 0.19], [9.88, 1.12, 8.46], [1.35, 1.31, 2.94], [5.99, 1.07, 7.37], [2.97, 9.34, 6.26], [2.95, 2.24, 7.79], [9.88, 0.51, 4.09], [7.26, 6.01, 2.49]], "Zr": [[8.66, 8.74, 9.5], [7.79, 5.18, 8.86], [10.93, 10.91, 9.68], [2.39, 10.41, 1.75], [8.8, 5.26, 0.94], [0.3, 1.75, 4.69], [2.99, 5.4, 4.01], [10.4, 3.13, 9.02], [7.84, 1.42, 8.22], [10.23, 8.53, 1.37], [2.68, 6.92, 1.04], [1.79, 3.76, 6.79], [2.85, 9.62, 9.62], [6.25, 1.69, 5.36], [6.32, 4.23, 2.96], [5.48, 5.21, 6.47], [10.87, 5.08, 3.46], [4.89, 2.59, 8.4], [2.73, 0.39, 6.78], [7.22, 10.22, 3.09], [3.45, 1.73, 3.71], [4.46, 8.19, 4.22], [8.21, 7.28, 3.88], [8.83, 3.79, 5.9], [9.86, 7.05, 6.51], [1.46, 9.18, 4.61], [4.86, 4.87, 10.55], [2.72, 7.26, 6.83]]}}, "density": {"method": "The volume that VASP's r²SCAN+rVV10 gave after the learned potential's quench.", "known_error": "It was 4% from the measured density (root mean square) in 45 oxide glasses and dense films.", "g_per_cm3": 5.63}, "thermal_conductivity": {"method": "Calculated by the harmonic theory of Allen and Feldman, in r²SCAN+rVV10 without spin, by our plane-wave PAW DFT code. That relaxed the cell's atoms again at its volume, to 0.003 eV/Å, and found its force constants by perturbation theory, at 500 eV and Γ. They were interpolated to 4×4×4 wavevectors, with the long-ranged forces of the Born charges. A mode's diffusivity sums its couplings to the others by the heat flux, and we gave that sum's delta function a Gaussian's standard deviation of 1.1 meV, which is four spacings of the lower half of the modes. The modes have Bose–Einstein statistics, and the structure is frozen at every temperature. Anharmonicity, the long free paths of sound waves, any electrons' heat and a film's interfaces are left out.", "known_error": "It usually reads low, and it failed its check on films. For about 55 bulk oxide glasses at room temperature, it gave a median 0.8 of the measured value, and 0.65 to 1.1 for eight in ten. About a quarter of those were measured as diffusivities, which we multiplied by our own heat capacities. For 19 oxide and nitride films the median was 0.8 too, but that range was 0.5 to 1.6, and it predicted the changes between one laboratory's films no better than assuming none. In–Zn and In–Ga–Zn oxides read 0.45 to 0.75, and no oxide of Hf or Zr could be checked. Other temperatures are nearly unchecked, and the cold values can be much lower still, as Si₃N₄'s was at 100 K.", "at_300_k_w_per_m_k": 0.896, "along_x_y_and_z_at_300_k_w_per_m_k": [0.887, 0.875, 0.925], "by_temperature_w_per_m_k": {"100 K": 0.443, "150 K": 0.623, "200 K": 0.749, "250 K": 0.836, "300 K": 0.896, "400 K": 0.968, "500 K": 1.01, "600 K": 1.03}}, "dielectric_response": {"method": "Perturbation theory in r²SCAN+rVV10 by our DFT code, on a shifted 2×2×2 mesh, with the ions' part from the harmonic modes at Γ. One soft mode can dominate that part in a cell.", "known_error": "These weren't themselves checked against measurements. In 356 oxide cells both constants were a median 2% above those of a method in VASP, whose static constant erred by about 25% against measured oxides. That one was 1.6 to 1.8 times too high for five of nine films with much La or Zr, and only 0.4 to 0.6 of the four highest measured constants, those of Nb₂O₅, SrTa₂O₆, LaLuO₃ and a bismuth borate.", "electronic_dielectric_constant": 4.89, "static_dielectric_constant": 23.5, "mean_born_charges_e": {"La": 4.34, "N": -3.26, "O": -2.63, "Zr": 4.98}}, "notes_on_the_results": {"remarks": ["1 of the 6 melts showed Bragg peaks at first, and ended amorphous only when cooled again, faster."]}, "run_times": ["r²SCAN+rVV10 relaxation, perturbation theory with a field and Allen–Feldman sums in our DFT code (98 atoms): 558 s on 16 vCPUs (AMD EPYC)."]}